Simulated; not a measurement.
{"property": "capture of carriers at a defect's level", "host": "α-quartz SiO₂", "formula": "SiO2", "space_group": "P3_221", "defect": "P on a site of Si next to a vacancy of Si", "symbol": "P_Si–v_Si", "level": "(-1/-2)", "series": ["Capture at the levels of P_Si–v_Si in α-quartz SiO₂", "Capture at the (-1/-2) level of P_Si in α-quartz SiO₂, alone and with a neighbouring defect", "Capture at the (-1/-2) level of v_Si in α-quartz SiO₂, alone and with a neighbouring defect"], "method": "Every value is calculated by DFT, and not measured, in our plane-wave PAW DFT code. Each is under its method's name: the screened hybrid HSE06; DD-r²SCAN, which is r²SCAN with a share of 1/ε∞ = 0.417 of unscreened exact exchange; the middle-range hybrid HISS; or plain r²SCAN, whose gap is too narrow. The cell has 144 sites, on r²SCAN's lattice, with one mean-value k-point and smooth cutoffs centred on 510 eV (HSE06 and HISS) and 540 eV (DD-r²SCAN and r²SCAN). Each charge's start came from a search of many sites, shapes and spins in r²SCAN and HSE06, on an earlier build. HSE06 relaxed those starts. To find two states that a downhill path joins, one charge's structure is then given the other charge and relaxed. Each method relaxed both states at those spins, and followed each along the line through the minima, with closed shells kept unpolarised. Lower electronic states were searched for at both minima's structures, and not at the other points. The points take a looser SCF tolerance than the default, which moved a test's energy by under 0.2 meV. Where the carrier leaves its orbital on the defect, the difference of the two curves is extended as a straight line. Levels have Kumagai and Oba's correction (Phys. Rev. B 89, 195205), and count from that method's own band edges. The ions beyond the cell are added, as a second vibration that a point charge displaces, to the relaxation energies, Huang–Rhys factors, light, barriers and cross-sections. Cross-sections follow Alkauskas, Yan and Van de Walle (Phys. Rev. B 90, 075202), on each method's anharmonic curves. All take HSE06's electron–phonon coupling with the bands within 26 meV of the edge, uncorrected for the cell's charge, and a point charge's Sommerfeld factor at HSE06's harmonic mean mass. That analysis is by our own code. There is no spin–orbit coupling, dispersion term, vibrational entropy or narrowing of the gap by vibrations.", "lab_check": {"result": "This kind missed most of the marks that were set before it was compared with measurements. Only its levels passed. The figures are HSE06's, mostly for Si, Ge and GaN, and no gate oxide or silicon nitride was checked.", "levels": "Passed in HSE06 and DD-r²SCAN, and missed in the other two. 55 of 57 were found, and missed by 0.13 eV on average (10% of the gap), and by up to 0.67. DD-r²SCAN's missed by 0.13, HISS's by 0.18 and r²SCAN's by 0.28. Differences within a host missed by 0.14 eV, which is 90% of their mean size, though those over 0.2 eV had the right sign in 93% of pairs. The only three in oxides (Ga₂O₃ and ZnO) were all about 0.4 eV too shallow (34 to 71% of their depth). HSE06's gaps of GaN and AlN are 8% too narrow, and the other hybrids' 5 to 16% too wide. Oxides' gaps may be further off.", "relaxation_energies": "Missed. 20 were too large by 0.17 eV on average (53% of the measured mean), as an offset and not a factor, and the other hybrids' were larger still. In GaN about 0.07 eV of that comes from how the measured ones are defined. Changes within a host were good to 28%, and those over 0.1 eV had the right sign in 96% of pairs. Ten phonon energies were 37% too low, largely as they leave out the ions beyond the cell.", "light": "Missed. All 16 energies were too low, by 0.45 eV on average (17%; DD-r²SCAN's missed by 12% and HISS's by 11%) and by up to 1.3 in ZnO, though changes over 0.2 eV within a host all had the right sign. Ten widths in GaN were within 11% on average, but their order was unreliable.", "cross_sections": "Missed badly. 30 of 44 got a value. The 16 that release under three times their relaxation energy were off by a median factor of 10, and by up to 10⁵. The other 14 were off by a median factor of about 6,000, and by up to 10¹⁰ or more, nearly all too low, as were all 7 at attractive centres.", "barriers": "Missed. The cross-sections' own had a value for only 11, which missed by 0.02 eV on average, or as much as their size. Of the 16 classical barriers on the curves, 8 were under 0.1 eV, and the rest were 0.12 to 2.3 eV. So a high barrier or a small cross-section here doesn't show that the real capture is slow."}, "known_error": "A random sample, of 69 levels of 25 defects, was repeated in HSE06 in a cell about twice as large, at one k-point. In gaps over 2 eV the levels moved by 0.3% of the gap on average, the relaxation energies by 1.5% of their mean and the barriers by 5% of theirs. In narrower gaps those were 1.3%, 7% and 27%, the last mostly in a few cases. Cross-sections typically moved under twofold, but at worst by over 10⁵ (in Ge). By the later, fuller set of those repeats, about one in nine distances between the minima, and one in seven Huang–Rhys factors, moved by 10% or more. Searching 26 crossings in all coordinates changed their barriers by about 20% of their mean, and lowered 5 by over 0.1 eV. In a small cell, VASP's HSE06 repeated 172 sums of the two relaxation energies to 0.3% of their mean in the wider gaps, and to 0.5% in the narrower. In one more it ended in another electronic state, and was 55% higher. A barrier that rests on an extended curve is rough. Searching 61 defects again, with three times the random moves, found a lower state at 7 of their 183 stable charges (4%).", "definitions": "Q is the mass-weighted distance along the straight line from the higher charge's minimum (x = 0) to the lower's (x = 1). A charge's relaxation energy is its energy at the other's structure above its own minimum. Its phonon energy is from the cell's curvature along Q about that minimum, and its Huang–Rhys factor counts the phonons in its relaxation. A barrier on the curves is the least classical energy at which the two states meet, with the carrier at its band's edge. Tunnelling or a crossing off the line can make a real activation energy far lower, and a repulsive centre's field adds to it. Marcus's is (released − λ)²/4λ, for the mean relaxation energy λ, where the two are within twofold. A capture is inverted if it releases more than the final charge's relaxation energy. Light's energies are vertical ones, between the level and that band's edge. They're given where they lie in the gap and both charges keep the carrier on the defect, and don't show that it glows. A width is at half height, for a Gaussian. It takes one vibration along the line for all those in the cell, and so is narrower than they would give wherever soft and stiff ones both take part. A cross-section is for direct capture by many phonons alone, into one final structure, and is the coefficient over √(3kT/m), with the density-of-states mass. It leaves out capture through excited or hydrogen-like states, other vibrations, Auger capture and light, so a real one can be far larger. The carrier is taken to be in its band, though many oxides trap holes by themselves. A host's atom between the sites, with an empty site beside it, has sometimes just swung aside by about 1 Å, with its bonds whole. A small v is a vacancy.", "notes_with_values_in_HSE06_unless_they_name_another_method": ["Some of these results are doubtful; see the notes after them."], "band_gap_eV": {"HSE06": 7.82, "DD-r²SCAN": 10.58, "HISS": 8.97, "r²SCAN": 6.61}, "level_above_valence_band_eV": {"HSE06": 5.23, "DD-r²SCAN": 6.86, "HISS": 6.07, "r²SCAN": 4.04}, "distance_between_the_minima_u½Å": {"HSE06": 8.17, "DD-r²SCAN": 10.53, "HISS": 9.54, "r²SCAN": 9.08}, "longest_move_of_an_atom_Å": {"HSE06": 0.9, "DD-r²SCAN": 1.4, "HISS": 1.23, "r²SCAN": 1.04}, "part_of_each_relaxation_energy_from_ions_beyond_the_cell_eV": 0.33, "states": [{"charge": -1, "net_spin_μB": 0, "structure_in_HSE06": "One O lies between the sites, with 2 Si at 1.61 to 1.62 Å. One Si lies between the sites, with 4 O at 1.60 to 1.63 Å. One O lies between the sites, with 2 Si at 1.60 to 1.63 Å. One O lies between the sites, with 1 O at 1.44 Å and 1 Si at 1.68 Å. One O lies between the sites, with 2 Si at 1.58 to 1.79 Å. One P lies on a 4-fold site of Si, with 4 O at 1.45 to 1.57 Å. One O lies between the sites, with 2 Si at 1.62 Å. A 4-fold site of Si is empty, 1.71 Å from the Si and 2.46 Å from the O. A 2-fold site of O is empty, 1.72 Å from the Si and 1.13 Å from the O. A 2-fold site of O is empty, 6.44 Å from the O, 2.65 Å from the Si and 1.57 Å from the O. A 2-fold site of O is empty, 1.65 Å from the O, 6.31 Å from the Si and 6.38 Å from the O. A 2-fold site of O is empty, 1.12 Å from the O. A 4-fold site of Si is empty, 5.62 Å from the O, 2.75 Å from the Si and 2.45 Å from the O. A 2-fold site of O is empty, 4.07 Å from the O, 4.14 Å from the Si and 3.89 Å from the O.", "relaxation_energy_eV": {"HSE06": 3.43, "DD-r²SCAN": 5.08, "HISS": 4.66, "r²SCAN": 2.71}, "phonon_energy_meV": {"HSE06": 36, "DD-r²SCAN": 38, "HISS": 37, "r²SCAN": 34}, "Huang_Rhys_factor": {"HSE06": 88.0, "DD-r²SCAN": 130.0, "HISS": 120.0, "r²SCAN": 73.0}}, {"charge": -2, "net_spin_μB": 1, "structure_in_HSE06": "One Si lies between the sites, with 4 O at 1.60 to 1.62 Å. One O lies between the sites, with 2 Si at 1.60 to 1.62 Å. One O lies between the sites, with 2 Si at 1.58 to 1.79 Å. One P lies on a 4-fold site of Si, with 4 O at 1.45 to 1.57 Å. A 4-fold site of Si is empty, 1.67 Å from the Si, 2.41 Å from the O and 5.09 Å from the O. A 2-fold site of O is empty, 1.70 Å from the Si, 1.07 Å from the O and 3.67 Å from the O. A 2-fold site of O is empty, 2.68 Å from the Si, 1.61 Å from the O and 1.45 Å from the O. A 4-fold site of Si is empty, 2.78 Å from the Si, 2.51 Å from the O and 2.73 Å from the O.", "relaxation_is_a_rough_one_from_an_extended_curve_in": "HSE06, HISS and r²SCAN", "relaxation_energy_eV": {"HSE06": 4.18, "DD-r²SCAN": 4.67, "HISS": 4.61, "r²SCAN": 3.94}, "phonon_energy_meV": {"HSE06": 19, "DD-r²SCAN": 20, "HISS": 18, "r²SCAN": 19}, "Huang_Rhys_factor": {"HSE06": 210.0, "DD-r²SCAN": 220.0, "HISS": 240.0, "r²SCAN": 190.0}}], "electron_capture": {"reaction": "P_Si–v_Si(-1) + e⁻ → P_Si–v_Si(-2)", "centre": "repulsive", "energy_released_eV": {"HSE06": 2.59, "DD-r²SCAN": 3.72, "HISS": 2.9, "r²SCAN": 2.56}, "barrier_on_the_curves_eV": {"DD-r²SCAN": 0.08}, "Marcus's_barrier_eV": {"HSE06": 0.1, "DD-r²SCAN": 0.07, "HISS": 0.16, "r²SCAN": 0.04}, "absorbed_light_that_frees_the_carrier_eV": {"HSE06": 6.02, "DD-r²SCAN": 8.8, "HISS": 7.57, "r²SCAN": 5.27}, "doubts_on_the_cross_section": "A point charge overstates the repulsion of so heavy or weakly screened a carrier.", "direct_multiphonon_cross_section_at_300_K_cm²": {"HSE06": 2e-21, "r²SCAN": 8.1e-21}, "in_HSE06": {"coupling_eV_per_u½Å": 0.025, "coupling_taken_at": "P_Si–v_Si(-2)", "Sommerfeld_factor_at_300_K": 3.5e-05, "coefficient_at_300_K_cm³_per_s": 3.4e-14, "cross_section_cm²": {"150 K": 4e-24, "450 K": 4.3e-20}, "its_activation_energy_near_300_K_eV": 0.21}}, "hole_capture": {"reaction": "P_Si–v_Si(-2) + h⁺ → P_Si–v_Si(-1)", "centre": "attractive", "energy_released_eV": {"HSE06": 5.23, "DD-r²SCAN": 6.86, "HISS": 6.07, "r²SCAN": 4.04}, "barrier_on_the_curves_eV": {"HSE06": "not found, as the level stops moving", "DD-r²SCAN": "not found, as the level stops moving", "HISS": "not found, as the level stops moving", "r²SCAN": "not found, as the level stops moving"}, "Marcus's_barrier_eV": {"HSE06": 0.13, "DD-r²SCAN": 0.2, "HISS": 0.11, "r²SCAN": 0.04}, "emitted_light_eV": {"HSE06": 1.8, "DD-r²SCAN": 1.78, "HISS": 1.41, "r²SCAN": 1.33}, "its_width_at_0_K_eV": {"HSE06": 0.54}, "no_cross_section": "No usable electron–phonon coupling was obtained."}, "agreement_between_methods": {"the_level_lies": {"in the gap's upper half": "HSE06, DD-r²SCAN, HISS and r²SCAN"}, "the_electron's_capture_is": {"not inverted": "HSE06, DD-r²SCAN, HISS and r²SCAN"}, "the_hole's_capture_is": {"inverted": "HSE06, DD-r²SCAN, HISS and r²SCAN"}, "range_of_λ_among_the_hybrids_as_percent_of_its_mean": 24}, "atoms_in_HSE06": {"orbital_that_takes_the_carrier": "By Löwdin's projections at x = 0.5 and one k-point, which can make like atoms differ, it has 45% on O3 (mostly p) and 42% on O6 (mostly p), and 3% on the half of the atoms that is furthest from the defect.", "bonds_and_near_distances_that_change_most_Å_from_-1_to_-2": ["O6–O3 1.437 → 2.253", "O2–O7 4.000 → 3.874", "Si6–O6 1.684 → 1.575", "Si3–O3 1.675 → 1.591", "O9–O7 3.062 → 2.986", "O6–O10 3.029 → 3.082", "Si6–O11 1.597 → 1.640", "O12–Si6 1.608 → 1.640", "Si2–O5 1.622 → 1.591"], "columns": "atom | place at x = 0, in Å from the defect's middle | move to x = 1, in Å | moments at x = 0 and 1, in μB | Bader charges likewise", "about_those_places": "The cell is periodic, and some of these atoms lie nearer to each other, or to the defect's middle, by their images in the next cell than by these places."}, "curves_in_HSE06": {"columns": "x | Q in u½Å | the cell's energy in eV above its own minimum, of P_Si–v_Si(-1) | of P_Si–v_Si(-2). Brackets mark a point that the curve leaves out, as one charge's electrons are changing their state there or before it, and a dash one that wasn't obtained.", "points": ["-0.42 | -3.45 | 2.610 | –", "-0.32 | -2.62 | 1.420 | –", "-0.22 | -1.80 | 0.625 | –", "-0.13 | -1.04 | 0.194 | (4.042)", "0.00 | 0.00 | 0.000 | (3.722)", "0.12 | 1.02 | 0.144 | 2.677", "0.25 | 2.04 | 0.499 | 1.758", "0.38 | 3.06 | 0.964 | 1.097", "0.50 | 4.09 | 1.460 | 0.646", "0.62 | 5.11 | 1.938 | 0.346", "0.75 | 6.13 | 2.370 | 0.152", "0.88 | 7.15 | 2.751 | 0.039", "1.00 | 8.17 | 3.098 | 0.000", "1.24 | 10.13 | (3.762) | 0.175", "1.43 | 11.69 | (4.460) | 0.648", "1.60 | 13.11 | – | 1.437", "1.78 | 14.52 | – | 2.632"]}, "host_crystal": {"primitive_cell_Å": ["4.9192 0.0000 0.0000", "-2.4596 4.2602 0.0000", "0.0000 0.0000 5.4160"], "supercell_matrix": [[-2, 1, 0], [-2, -3, 0], [2, 1, 2]], "nearest_image_Å": 13, "means_over_directions_in_r²SCAN": {"optical_permittivity": 2.4, "static_permittivity": 4.5, "mean_longitudinal_optical_phonon_meV": 124}, "masses_of_one_band_and_valley_in_HSE06": {"electron": {"density_of_states": 0.49, "harmonic_mean": 0.49}, "hole": {"density_of_states": 4.2, "harmonic_mean": 3.0}}}, "notes_on_the_results": {"notes_with_values_in_HSE06_unless_they_name_another_method": ["At the other charge's structure P_Si–v_Si(-1) has a lower electronic state than the one whose values are given: by 1.03 eV in HSE06 (net spin 0 μB), 3.00 eV in DD-r²SCAN (net spin 0 μB), 2.11 eV in HISS (net spin 0 μB) and 0.66 eV in r²SCAN (net spin 2 μB).", "P_Si–v_Si(-2) is never the lowest charge (a negative U), by at least 0.15 eV: -1 and -3 are equal at 5.09 eV from the valence band's edge.", "In HSE06, DD-r²SCAN, HISS and r²SCAN the level stops moving along the line before it reaches the valence band. An excited state, which an extended curve may follow, or other motions could still take it there, so this doesn't show that holes are captured slowly.", "In HSE06, DD-r²SCAN, HISS and r²SCAN an atom moves by over 0.6 Å, so one straight vibration describes the change only roughly.", "In DD-r²SCAN and HISS an atom ended over 0.25 Å from its start, so the values are for another structure than HSE06's.", "A level that involves a strongly relaxed state can depend on the cell. "]}, "run_times": ["HSE06 relaxation and search for lower electronic states in our DFT code, 3 runs (143 atoms): 21 to 49 s each on one H100.", "HSE06 in our DFT code: both charges' relaxations, the points of both curves, and the searches for lower electronic states (143 atoms): 190 s on one H100.", "HSE06 relaxation of the perfect supercell, and band edges in the primitive cell, in our DFT code (144 atoms): 15 s on one H200.", "HSE06 electron–phonon couplings with the band edges in our DFT code (143 atoms): 115 s on one H100.", "DD-r²SCAN in our DFT code: both charges' relaxations, the points of both curves, and the searches for lower electronic states (143 atoms): 348 s on one H100.", "DD-r²SCAN relaxation of the perfect supercell, and band edges in the primitive cell, in our DFT code (144 atoms): 14 s on one H200.", "HISS in our DFT code: both charges' relaxations, the points of both curves, and the searches for lower electronic states (143 atoms): 294 s on one H100.", "HISS relaxation of the perfect supercell, and band edges in the primitive cell, in our DFT code (144 atoms): 24 s on one H200.", "r²SCAN in our DFT code: both charges' relaxations, the points of both curves, and the searches for lower electronic states (143 atoms): 1,058 s on 32 vCPUs (Intel Xeon 6975P-C).", "r²SCAN relaxation of the perfect supercell, and band edges in the primitive cell, in our DFT code (144 atoms): 10 s on 32 vCPUs (AMD EPYC)."]}